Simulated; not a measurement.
{"formula": "RbKSiS3", "space_group": "C2/m", "property": "electric field gradients and quadrupole couplings", "method": {"name": "r²SCAN+rVV10", "program": "dft", "known_error": "In our tests on 74 crystals, 83 quadrupole couplings of various elements lay typically 10% from the measured ones, and within 25% four times in five, though small ones can be far off."}, "notes": ["The gradients are for atoms at rest. Vzz is the tensor's principal value of largest size. A coupling is the size of eQVzz/h, for the isotope's tabulated quadrupole moment Q (Stone, IAEA, INDC(NDS)-0833, 2021). A site's number counts its element's sites in the structure's order.", "The remaining notes are on the crystal's structure and ground state.", "The gap in r²SCAN+rVV10 is typically 20 to 30% too narrow, by our tests."], "caution": "Some of these results are doubtful; see the notes after them.", "values": {"sites": {"Rb": {"Vzz_1e21_V_per_m2": 2.78, "asymmetry": 0.09, "isotope": "87Rb", "quadrupole_coupling_size_MHz": 8.97, "highest_NQR_line_MHz": 4.49}, "K": {"Vzz_1e21_V_per_m2": 1.11, "asymmetry": 0.88, "Vzz_axis": "at 48° to its shortest bond (to S)", "isotope": "39K", "quadrupole_coupling_size_MHz": 1.62, "highest_NQR_line_MHz": 0.909}, "Si": {"Vzz_1e21_V_per_m2": -3.67, "asymmetry": 0.75}, "S1": {"Vzz_1e21_V_per_m2": -11.6, "asymmetry": 0.58, "isotope": "33S", "quadrupole_coupling_size_MHz": 19.5, "highest_NQR_line_MHz": 10.3}, "S2": {"Vzz_1e21_V_per_m2": 11.7, "asymmetry": 0.2, "isotope": "33S", "quadrupole_coupling_size_MHz": 19.7, "highest_NQR_line_MHz": 9.92}, "S3": {"Vzz_1e21_V_per_m2": 11.7, "asymmetry": 0.17, "isotope": "33S", "quadrupole_coupling_size_MHz": 19.7, "highest_NQR_line_MHz": 9.88}}}, "structure": {"cell": {"a": 13.04, "b": 6.716, "c": 9.428, "beta": 126.42}, "sites": [["Rb", "4i", 0.1966, 0, 0.8143], ["K", "4i", 0.4188, 0, 0.6373], ["Si", "4i", 0.1199, 0, 0.1841], ["S", "4g", 0, 0.2411, 0], ["S", "4i", 0.1171, 0, 0.4012], ["S", "4i", 0.2977, 0, 0.2332]], "relaxed_in": "r²SCAN+rVV10", "starting_structure": "a calculated one, made by putting other elements into a structure from the Materials Project or the Crystallography Open Database and relaxing it with the learned potential PET-OMat"}, "ground_state": {"method": "r²SCAN+rVV10", "program": "dft", "energy_above_hull_meV_per_atom": 0, "magnetic_order": "none"}, "notes_on_the_results": {"notes": ["Where the asymmetry is near 1, Vzz's sign and axis say little."]}, "run_times": {"this_property": ["r²SCAN+rVV10 single point with electric field gradients (12 atoms, 120 k-points): 11 s on 16 vCPUs (Intel Xeon)."]}}